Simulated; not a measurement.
{"formula": "CaPt3P", "space_group": "P4/nmm", "property": "surface energy and work function", "of": {"face": "(1 0 0)", "termination": "half a plane of CaPtP, with 2 Pt at 1.42 Å beneath it as cut"}, "method": {"name": "r²SCAN on a slab", "program": "our DFT code", "known_error": "In our r²SCAN tests, work functions were 0.2 eV too low on average and up to 0.7 (37 faces of 16 crystals), and five elements' mean surface energies within 21% of measurement; compounds' are untested."}, "notes": ["The surface stress is rough: in our test on one face of a metal, it went from 0.8 to 1.9 N/m with the mesh and the thickness.", "The cut leaves half of one plane on each side, and a face that ends in a whole plane can have very different values.", "The cut breaks 19.4 Ca–Pt (2.94 to 3.38 Å), 12.9 Pt–Pt (2.82 to 2.85 Å), 6.5 Ca–P (3.20 Å) and 6.5 Pt–P (2.37 Å) bonds per nm², for the two new faces together.", "The slab is bare and stoichiometric. A learned potential (PET-OMat) chose its cut and starting positions, from which r²SCAN relaxed it. A reconstruction may have been missed, and no other thickness was tried.", "The values leave out spin–orbit coupling."], "values": {"surface_energy_J_per_m2": 1.16, "work_function_eV": 4.31, "tensile_surface_stress_averaged_over_directions_N_per_m": 1.9, "outer_atoms_move_out_from_slab_middle_A": {"P": -0.05, "Ca": -0.12, "Pt": -0.04}}, "structure": {"origin_choice": 2, "cell": {"a": 5.693, "c": 5.431}, "sites": [["Ca", "2a", 0.75, 0.25, 0], ["Pt", "2c", 0.25, 0.25, 0.1369], ["Pt", "4e", 0, 0, 0.5], ["P", "2c", 0.25, 0.25, 0.7317]], "relaxed_in": "r²SCAN", "starting_structure": "a calculated one from the Materials Cloud three-dimensional crystals database, as copied in the data set Massive Atomic Diversity", "slab": {"atoms": 60, "thickness_A": 17.1, "surface_cell": {"a": 5.69, "b": 10.86, "gamma": 90.0}}}, "ground_state": {"method": "r²SCAN", "program": "our DFT code", "energy_above_hull_meV_per_atom": 0, "magnetic_order": "none"}, "notes_on_the_results": {"notes": ["The remaining notes are on the crystal's structure and ground state.", "An estimate puts this formula's other structure higher. It rests on a stored DFT result in VASP's r²SCAN, shifted by a fit to the scale of our DFT code's r²SCAN. Only the shift depends on a structure that a learned potential relaxed."]}, "run_times": {"this_property": ["The learned potential PET-OMat, first guess at the structure, which DFT may not use (10 atoms): 8 s on 4 vCPUs (Intel Xeon).", "The learned potential PET-OMat, screening and relaxations of candidate slabs, 3 runs (at most 112 atoms): from 58 s (1 face) to 3.3 min (13 faces) on 16 vCPUs, summing to 5.3 min.", "Our DFT code, r²SCAN relaxation in a fixed cell, 3 runs (cell with vacuum): from 33 s (30 atoms, 49 k-points, 5 steps) to 4.1 min (60 atoms, 28 k-points, 7 steps) on 16 vCPUs (AMD EPYC), summing to 7.0 min.", "Our DFT code, r²SCAN single point, 6 runs: from 16 s (10 atoms, 1,200 k-points) to 2.9 min (60 atoms, 50 k-points, cell with vacuum) on 16 vCPUs (AMD EPYC), summing to 6.5 min.", "Together these used 5.0 vCPU-hours.", "These runs were for 3 cuts of its faces together."]}}